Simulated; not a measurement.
{"formula": "Sr2MnZrS5", "space_group": "Cmc2_1", "property": "surface energy and band edges", "of": {"face": "(0 0 1)", "terminations": ["Sr, with S at 0.17 Å beneath it as cut", "S, with Sr at 0.42 Å beneath it as cut"]}, "method": {"name": "r²SCAN on a slab", "program": "dft"}, "notes": ["The slab's two sides differ, so its energy and stress are their means, and any pair of numbers is in the order of the terminations.", "The slab is bare and stoichiometric. A learned potential (PET-OMat) chose its cut.", "The remaining notes are on the crystal's structure and ground state.", "r²SCAN can choose the wrong magnetic order, or give one to a crystal that really has none."], "caution": "Some of these results are doubtful; see the notes after them.", "structure": {"cell": {"a": 3.927, "b": 17.093, "c": 12.513}, "sites": [["Sr", "4a", 0, 0.102, 0], ["Sr", "4a", 0, 0.127, 0.3634], ["Mn", "4a", 0, 0.4418, 0.2301], ["Zr", "4a", 0, 0.2127, 0.6528], ["S", "4a", 0, 0.062, 0.6238], ["S", "4a", 0, 0.2803, 0.014], ["S", "4a", 0, 0.3033, 0.2914], ["S", "4a", 0, 0.3581, 0.6743], ["S", "4a", 0, 0.501, 0.3972]], "relaxed_in": "r²SCAN", "starting_structure": "a calculated one from the Alexandria database", "slab": {"atoms": 72, "thickness_A": 25.0, "surface_cell": {"a": 7.86, "b": 8.77, "gamma": 77.1}}}, "values": {"mean_surface_energy_J_per_m2": null, "ionisation_energy_eV": null, "electron_affinity_eV": null}, "ground_state": {"method": "r²SCAN", "program": "dft", "energy_above_hull_meV_per_atom": 19, "magnetic_order": "antiferromagnetic"}, "notes_on_the_results": {"notes": ["As cut, the slab has an electric field inside, from a polar cut or from charge that passes between its sides, and it wasn't relaxed. Another termination of this face needn't have one. Such a field tilts a slab's levels, and makes its energy depend on its thickness. So its figures are unreliable, and none is given as a value.", "The cut breaks 14.9 Sr–S (2.93 to 3.44 Å) bonds per nm², besides 6.0 Sr–S (3.65 Å) contacts, for the two new faces together.", "The remaining notes are on the crystal's structure and ground state.", "Without a U, the gap in r²SCAN of a compound with moments on an open d shell can be several times too narrow."], "on_the_method": {"known_error": "None applies, since it gives no value."}}, "run_times": {"this_property": ["The learned potential PET-OMat, first guess at the structure, which DFT may not use (36 atoms): 10 s on 4 vCPUs (AMD EPYC).", "The learned potential PET-OMat, screening and relaxations of candidate slabs, 7 runs: from 11 s (at most 96 atoms) to 4.6 min (at most 200 atoms, 7 faces) on 16 vCPUs, summing to 16 min.", "r²SCAN relaxation in a fixed cell, 6 runs (spin-polarised, cell with vacuum): from 59 s (72 atoms, 6 k-points, 5 steps) to 11 min (108 atoms, 6 k-points, 6 steps) on 16 vCPUs, summing to 23 min.", "r²SCAN single point, 23 runs (spin-polarised): from 17 s (36 atoms, 18 k-points) to 9.7 min (72 atoms, 49 k-points, cell with vacuum) on 16 vCPUs, summing to 64 min.", "r²SCAN single point, 4 runs (spin-polarised, cell with vacuum): from 7.2 min (108 atoms, 28 k-points) to 24 min (144 atoms, 21 k-points) on 32 vCPUs (Intel Xeon), summing to 54 min.", "r²SCAN single point with band energies, 4 runs (spin-polarised): from 12 s (36 atoms, 8 k-points, bands at 1 k-point) to 8.6 min (108 atoms, 9 k-points, bands at 14 k-points, cell with vacuum) on 16 vCPUs (AMD EPYC), summing to 22 min.", "HSE06 single point (36 atoms, 8 k-points, spin-polarised): 68 s on 32 vCPUs (Intel Xeon).", "HSE06 single point, 2 runs (72 atoms, spin-polarised, cell with vacuum): 11 min (6 k-points) and 16 min (4 k-points) on 16 vCPUs.", "Together these used 70 vCPU-hours.", "These runs were for 9 cuts of its faces together."]}}